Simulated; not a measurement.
{"material": "MnSb on AlGaN₂(0001)", "family": "contacts to nitride semiconductors", "design": {"semiconductor": "AlGaN2", "face": "(0001)", "contact": "MnSb"}, "method": "Our DFT code. The contact is strained by up to 7% to fit the semiconductor's face, in up to eight orientations. For each, the learned potential PET-MAD searches where the two crystals end and how their outer atoms lie. Cells are ranked by its interface energy plus its energy for straining 1 nm of the contact. The lowest four, of those within 0.4 J/m² of the lowest, are relaxed in r²SCAN with PAW at 480 eV. Each alternates semiconductor and contact, with no vacuum and two interfaces, which are searched separately. Unless the face is polar, its barrier is the mean of the two. The electrostatic potential in the semiconductor's middle places the bulk's HSE06 band edges against r²SCAN's Fermi level, and the result is the mean over the cells. A cell's k-mesh is shifted to leave out the zone's centre and its other high-symmetry points, so that r²SCAN's narrow gap holds the Fermi level back less. VASP supplied the edges' small steps from the k-mesh to the true extrema, and the valence edge's rise by spin–orbit coupling.", "check_against_measurements": {"summary": "This method failed its comparison with measurements on such contacts. Against published electron barriers of 13 contacts on GaN and AlN, it was 1.16 eV off (root mean square), though studies of n-type and p-type layers differ by more than that among themselves. Within one study, the difference between two contacts was 1.00 eV off, which is worse than the 0.42 eV of predicting none. AlGaN₂, BN, most compounds and interface energies are unchecked. That comparison came before the search was made to favour stoichiometric faces, and a rerun of most of its cases was still worse than predicting none. The calculated gaps of GaN and AlN are 3.15 and 5.61 eV, against a measured 3.43 (Liu et al., MRS Proceedings) and 6.02 (Physical Review B 82, 075208, 2010). So these values are this method's, and aren't known to be a real contact's.", "properties": {}}, "no_result": "1 of its 1 cells gave no result, as their electrons didn't reach self-consistency, their distances or energies were impossible, or their runs were lost.", "run_times": ["structure search with the learned potential PET-MAD (176 atoms): 878 s on 16 vCPUs (AMD EPYC)."]}